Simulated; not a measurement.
{"formula": "K2SiO2(NH2)2", "space_group": "P2_1/c", "property": "large polarons", "method": {"name": "r²SCAN, by Fröhlich's model and Feynman's solution of it, from the band masses, the Born charges and the vibrations at Γ", "program": "dft", "known_error": "In our tests on six simple semiconductors and halides, the electrons' coupling lay within 20% of the value that follows from measurements in five (listed by Devreese, arXiv:cond-mat/0004497) and was half of it in CuCl (whose measured phonon we took from memory), and holes, edges of d or f bands and compounds of Pb, Bi or Po weren't tested."}, "notes": ["Masses are in electron masses, at the polar phonons' energy from each band edge, and α is the Fröhlich coupling. The model leaves out short-range forces, which can trap a carrier whatever its α.", "Here k is in the reciprocal vectors of the cell that is given.", "The remaining notes are on the crystal's structure and ground state.", "The gap in r²SCAN is typically 20 to 30% too narrow, by our tests."], "structure": {"cell": {"a": 6.621, "b": 9.942, "c": 7.582, "beta": 90.99}, "sites": [["K", "4e", 0.1523, 0.0647, 0.3403], ["K", "4e", 0.163, 0.6941, 0.5241], ["Si", "4e", 0.2885, 0.0768, 0.7543], ["O", "4e", 0.1016, 0.1661, 0.6816], ["O", "4e", 0.2803, 0.5792, 0.2001], ["N", "4e", 0.2857, 0.0951, 0.9863], ["N", "4e", 0.4734, 0.6384, 0.813], ["H", "4e", 0.246, 0.1878, 0.0327], ["H", "4e", 0.4124, 0.0687, 0.0552], ["H", "4e", 0.4449, 0.6219, 0.9432], ["H", "4e", 0.4483, 0.7378, 0.7872]], "relaxed_in": "r²SCAN", "starting_structure": "a calculated one from the Materials Project"}, "values": {"electron_frohlich_coupling": 3.21, "electron_polaron_binding_meV": 141, "electron_polaron_mass_m_e": 0.95, "hole_frohlich_coupling": null, "hole_polaron_binding_meV": null, "hole_polaron_mass_m_e": null, "mean_longitudinal_polar_phonon_meV": 42}, "ground_state": {"method": "r²SCAN", "program": "dft", "energy_above_hull_meV_per_atom": 0, "magnetic_order": "none"}, "notes_on_the_results": {"notes": ["ε∞ is 2.59 and ε₀ is 6.92, and 1/ε∞ − 1/ε₀, as a mean over directions, is 0.242. The longitudinal polar modes that screen most lie between 22 and 117 meV. One mean stands for them only roughly.", "Electrons, at Γ: the conductivity mass is 0.48, and α uses ⟨√m⟩² = 0.48. Summed over the polar modes, α is 3.21, and with a mean phonon of 42 meV the length √(ħ/2mω) is 13.8 Å. The polaron is bound by 141 meV, and its mass is 0.95.", "Holes, at a point near k = (0.27, 0, 0.25): the conductivity mass is 9.3, and α uses ⟨√m⟩² = 12. Summed over the polar modes, α is 15.99, and with a mean phonon of 42 meV the length √(ħ/2mω) is 2.8 Å. The polaron is bound by 1260 meV, and its mass is 15000. With the band's anisotropy, the coupling is taken to add to the polaron's mass as α = 17.64 would in a round band. By direction and band, the masses run from about 7.2 to 28 or more, so one mass stands for them only roughly. The polaron's binding and mass are unsure, since so strongly coupled a carrier may well trap itself and hop, which a large polaron's model doesn't describe. None of these numbers for the holes counts as a value, since in r²SCAN another valley at Γ, or a flat stretch of the band, lies within 0.05 eV of their edge, and the model leaves that out."]}, "run_times": {"this_property": ["r²SCAN DFPT Γ-point phonons, permittivity and Born charges with their ground state (44 atoms, 24 k-points, further k-points of its own for the field's response): 3.5 min on 16 vCPUs (Intel Xeon).", "r²SCAN single point with band energies, 5 runs (44 atoms, 24 k-points): from 5 s (bands at 1 k-point) to 36 s (bands at 197 k-points) on 16 vCPUs, summing to 86 s.", "Together these used 78 vCPU-minutes."]}}